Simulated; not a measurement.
{"formula": "Mg15In4Al", "space_group": "P4/mmm", "property": "optical response and colour of a metal", "method": {"name": "r²SCAN", "program": "dft", "known_error": "In our tests on 21 metals, its reflectance near 633 nm missed the measured one by 4 percentage points in the median, but by 19 to 28 in copper, TiN and AuAl₂, and in an earlier test by 38 in VN."}, "notes": ["The spectrum is that of independent particles, without local fields or spin–orbit coupling. The free electrons' damping isn't calculated, but taken as 0.1 eV. The transitions between bands are smeared by 0.1 eV, and their lifetimes, which would smooth peaks and dips, are left out.", "A reflectance is a flat surface's at normal incidence, and the colour is that of its mirror reflection in daylight. They and ε are means over polarisations. The film is free-standing and has that mean ε, and the sunlight is AM1.5G. The sphere is far smaller than the wavelength, and a value for a range is a mean over photon energy. The dip is the lowest clear local minimum from 390 to 750 nm, and its place is only rough.", "The lowest plasmon is taken as the first energy at which ε₁ rises through zero with an ε₂ under 2, or under 5 if that zero is sharp. The strongest peak of energy loss can lie far higher. Over 8 eV ε₁ often grazes zero, so the plasmon can be many eV wide, and another zero could have counted. Its energy hasn't been tested against measurement."], "structure": {"cell": {"a": 4.44, "c": 22.216}, "sites": [["Mg", "1a", 0, 0, 0], ["Mg", "2e", 0, 0.5, 0.5], ["Mg", "2g", 0, 0, 0.1972], ["Mg", "2g", 0, 0, 0.3992], ["Mg", "4i", 0, 0.5, 0.0957], ["Mg", "4i", 0, 0.5, 0.2982], ["In", "2h", 0.5, 0.5, 0.1974], ["In", "2h", 0.5, 0.5, 0.3991], ["Al", "1c", 0.5, 0.5, 0]], "relaxed_in": "r²SCAN", "starting_structure": "a calculated one from the Alexandria database"}, "values": {"unscreened_plasma_energy_of_free_electrons_eV": 7.52, "least_unscreened_plasma_energy_over_polarisations_eV": 7.31, "polarisation_of_plasmon_and_onset": "none, as they are those of the mean ε", "lowest_plasmon_eV": 11.52, "interband_onset_eV": null, "reflectance_percent": {"450 nm": 83, "550 nm": 81, "633 nm": 84, "650 nm": 84}, "permittivity_at_633_nm": {"ε1": -28, "ε2": 16}, "dip_in_reflectance": {"wavelength_nm": 550, "reflectance_percent": 81}, "interband_ε2": {"0.5 eV": 61, "0.75 eV": 24, "1 eV": 57, "1.25 eV": 66, "1.5 eV": 29, "2 eV": 15, "3 eV": 5.9, "5 eV": 0.99}, "plasmonic_quality_−ε1/ε2_at_633_nm": 1.7, "colour_CIELAB": {"L*": 92, "a*": 1, "b*": -1, "C*": 2}, "sunlight_absorbed_by_an_opaque_piece_percent": 16, "daylight_through_a_10_nm_film_percent": 19, "width_of_hyperbolic_range_eV": 0.0, "absorption_of_a_small_sphere_in_water_um2_per_um3": {"400 to 700 nm": 7.2, "700 to 1350 nm": 1.6}, "mean_interband_ε2_from_800_to_2500_nm": 45}, "ground_state": {"method": "r²SCAN", "program": "dft", "energy_above_hull_meV_per_atom": 7, "magnetic_order": "none"}, "notes_on_the_results": {"notes": ["The free electrons' plasma energy is 7.52 eV (7.6 across c and 7.3 along c). With the transitions between bands, the lowest plasmon lies at 11.52 eV, where the mean ε₁ rises through zero and ε₂, with the free electrons' part, is 0.08.", "Up to 8 eV, the mean ε₂ of the transitions between bands has a local peak of 70 at 1.2 eV. It is already over 1 at 0.3 eV, the lowest energy that is looked at, so no onset is given. A clear window, in which it stays under 1 just above the plasmon, is looked for only where the plasmon lies under 5 eV.", "The absorption of a small sphere of it in water has no strong, clear peak between 0.5 and 5 eV, but rises to 158 μm² per μm³ by 5 eV. The sphere's plasmon needs ε₁ near −3.5 and a small ε₂."]}, "run_times": {"this_property": ["r²SCAN single point with independent-particle optics (20 atoms, 144 k-points, 36-point k-mesh for the optics, 234 bands, k·p interpolation between the k-points): 5.0 min on 4 vCPUs (AMD EPYC)."]}}